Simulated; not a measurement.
{"formula": "La2Ir", "space_group": "P4_2/mnm", "property": "plasma frequency and Fermi velocity", "method": {"name": "r²SCAN", "program": "The DFT code and BoltzTraP2 26.3.1", "known_error": "In our tests on 28 metals, its plasma frequencies missed the measured ones by 13% in the median and were mostly too high, most of all in the magnets Fe and FeSn, at 1.7 and 2.6 times the measured."}, "notes": ["BoltzTraP2 interpolated the bands from 176 irreducible k-points. The sums over the Fermi surface are at 300 K, without spin–orbit coupling. The plasma frequency is Drude's, unscreened. All electrons are taken to have one mean free path λ, which isn't calculated. Correlations that make electrons heavier are left out."], "caution": "The crystal's structure or ground state is in some doubt; see the notes after the results.", "structure": {"cell": {"a": 6.85, "c": 4.32}, "sites": [["La", "4f", 0.3068, 0.3068, 0], ["Ir", "2a", 0, 0, 0]], "relaxed_in": "r²SCAN", "starting_structure": "a calculated one from the Alexandria database"}, "values": {"plasma_frequency_eV": 2.84, "rms_fermi_velocity_1e5_m_per_s": 3.72, "resistivity_times_mean_free_path_1e-16_ohm_m2": 24.0, "lowest_plasma_frequency_eV": 2.54, "highest_plasma_frequency_eV": 2.98, "resistivity_times_mean_free_path_along_best_axis_1e-16_ohm_m2": 22.4, "resistivity_times_mean_free_path_along_worst_axis_1e-16_ohm_m2": 28.1}, "ground_state": {"method": "r²SCAN", "program": "dft", "energy_above_hull_meV_per_atom": 6, "magnetic_order": "none"}, "notes_on_the_results": {"notes": ["The plasma frequency is 2.98 eV in the ab plane and 2.54 along c, with a root mean square of 2.84. On their own k-mesh, these sums have 0.75 states per eV and atom at the Fermi level.", "The resistivity times λ is 22.4 × 10⁻¹⁶ Ω m² in the ab plane and 28.1 along c, with a harmonic mean of 24.0.", "The remaining notes are on the crystal's structure and ground state.", "The crystal's relaxation began in space group Pnnm with 6 atoms in the primitive cell, and ended within 0.03 Å of the higher symmetry of space group P4_2/mnm.", "The crystal lies 6 meV per atom above another structure of this formula, one from Alexandria in space group Pnma."]}, "run_times": {"this_property": ["r²SCAN single point with band energies (6 atoms, 224 k-points, bands at 72 k-points): 24 s on 4 vCPUs (AMD EPYC).", "r²SCAN single point with band energies, 2 runs (6 atoms, 224 k-points): 12 s (bands at 176 k-points) and 13 s (bands at 320 k-points) on 16 vCPUs (AMD EPYC).", "BoltzTraP2, band interpolation and Boltzmann transport, 2 runs (6 atoms): 3 s (5 bands, 72 irreducible k-points) and 3 s (8 bands, 176 irreducible k-points) on 4 vCPUs (AMD EPYC).", "Together these used 8.7 vCPU-minutes."]}}